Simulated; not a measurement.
{"material": "amorphous SiO₂/largely crystalline HfO₂ with an oxide layer of 50% Pm and 50% Sm, at 10.9×10¹⁴ cations/cm²", "family": "thinner and thicker dipole layers between amorphous silica and largely crystalline hafnia", "design": {"dopant": "Pm", "codopant": "Sm", "share": 50, "cations": 12}, "added_cations_1e14_per_cm2": {"Pm": 5.44, "Sm": 5.44}, "method": "Learned potentials made this structure. NEP89 quenched the two films, and PET-MAD relaxed them, and then, with every mass set to 25 u, melted the middle of the stack at 5000 K, held it at 3200 K for 4.5 ps, cooled it to 1400 K in 9 ps and then to 100 K, and relaxed it. r²SCAN in our DFT code at 500 eV (PAW, Γ point, dipole correction) then relaxed it for up to 12 steps, towards 0.12 eV/Å. Atoms tagged 0 stayed where the potentials put them, and those tagged 2 moved as one body. The undoped stacks' and crystalline oxides' values were calculated beforehand in our DFT code, with the same PAW files. A threshold shift is the vacuum step of a blank, which is the same stack with a layer of HfO₂, less this stack's. The learned potential is poor for open 4f shells, so it melted La in place of Pm, and only the DFT relaxation tells the two apart. There Pm is trivalent, with its 4f electrons held in the core, so their levels are left out of the gap. The learned potential is poor for open 4f shells, so it melted Y in place of Sm, and only the DFT relaxation tells the two apart. There Sm is trivalent, with its 4f electrons held in the core, so their levels are left out of the gap. The blank's layer has as many cations as this one. What HSE06 adds to the blank is taken from a blank with eight. No cell was tested for whether bonds still join the silica to the hafnia.", "check_against_measurements": "At this dose the method failed its check. With La, Al and Y, mean shifts from the blank were 0.37 V off, where predicting no shift gives 0.29, though the three came out in the measured order. From the stack with no layer, which wasn't the check's zero, they were 0.20 V off. The measured values were interpolated or scaled from other doses, and the other elements and quantities are unchecked at this one. No measured shift was compared for Pm. No measured shift was compared for Sm.", "limits": "There is no silicon channel, gate metal or fixed charge, and the layer was put at the interface by hand. The potentials have no explicit long-range electrostatics. PET-MAD's energies favour large dipoles more than r²SCAN's do, so it probably exaggerates differences between layers. The slab's free faces can set its gap. The melt's height is fixed by an assumed volume for each oxide, which the added thickness mostly repeats.", "note": "This is one small glass. Its step scatters from glass to glass by 0.6 to 1.2 V, depending on the layer, so only the mean of many is a prediction. A state's shares are as our DFT code divides it among the atoms, and another division would give other shares.", "caution": "Some of these results are doubtful; see the notes after them.", "zero_of_the_shifts": "The blank only adds HfO₂ to HfO₂, which should shift nothing, yet its vacuum step lies 0.41 ± 0.05 V from that of the stack with no layer, for an unknown cause. So the zero of these shifts is unsure by about that much, and those from the blank were mostly more negative than the measured ones.", "threshold_shift_of_all_cells_V": {"mean": -0.766, "standard_error": 0.071, "cells": 128, "mean_from_the_stack_with_no_layer": -0.356}, "r2SCAN": {"vacuum_step_hafnia_less_silica_eV": -0.242, "slab_gap_eV": 3.677, "highest_filled_state_shares": {"O": 0.95, "Si": 0.02, "Hf": 0.01, "Pm": 0.02, "Sm": 0.01}, "lowest_empty_state_shares": {"O": 0.53, "Si": 0.04, "Hf": 0.04, "Pm": 0.2, "Sm": 0.19}, "threshold_shift_V": -0.769, "largest_force_left_eV_per_angstrom": 0.333, "dopants": {"Pm": {"effective_coordination_number": 5.82, "oxygen_bond_angstrom": 2.372, "share_of_its_oxygens_on_Si": 0.41, "share_of_its_oxygens_on_Hf": 0.59}, "Sm": {"effective_coordination_number": 5.19, "oxygen_bond_angstrom": 2.319, "share_of_its_oxygens_on_Si": 0.55, "share_of_its_oxygens_on_Hf": 0.41}}, "Si_O_Si_bridges": 39, "oxygens_on_one_Si": 18, "O_O_bonds": 0}, "structure_from_the_learned_potentials": {"cell_angstrom": [10.5, 10.5, 31.0], "elements": "O O Si O O O O O O Si Si O Si Si Si O O O Si O O O Si O O O Si Si O O Si O O O Si O Si O O Si O O O O O Si O Si O Si Si O O Si Si Si O O O O O Si O O O O Si Si O O O O Hf O O Hf Hf O O Hf O O O Hf O O O O O O O O O Hf O O O Hf Hf O O Hf O Hf O O Hf O Hf O Hf O O O Hf O Hf Hf O O O O O Hf Hf O Hf Hf Hf Hf O O O O O O Hf O O O O Hf O O O Pm O Pm O Sm Sm O O O O O O Pm Pm Sm O Sm Pm O Sm O O Pm O Sm O O O O", "tags": "011110111000001011111011111000010110111000100010011000110110111011010101211221211111222112112222112221111222212121111222221121121111112211222222111111111111111111111111111111", "positions_angstrom": [[4.499, 5.243, 8.13], [9.644, 3.483, 12.176], [6.849, 4.542, 11.297], [7.26, 7.727, 12.962], [3.856, 8.288, 12.106], [5.368, 9.921, 7.96], [3.85, 5.092, 14.106], [1.168, 8.194, 11.904], [8.038, 5.646, 11.22], [0.792, 3.009, 8.781], [7.914, 2.068, 6.506], [8.447, 5.785, 8.64], [2.76, 0.124, 5.766], [0.438, 2.083, 5.996], [8.876, 6.436, 10.059], [2.792, 8.955, 5.352], [1.316, 4.925, 14.763], [10.45, 6.324, 10.425], [9.088, 2.838, 10.843], [8.394, 7.965, 10.376], [2.612, 10.03, 13.309], [0.823, 3.657, 5.611], [4.256, 8.018, 10.569], [7.19, 9.914, 11.807], [1.421, 9.864, 16.055], [7.493, 3.237, 10.58], [2.711, 2.885, 11.102], [3.788, 9.513, 8.153], [1.086, 4.467, 8.062], [6.609, 2.054, 5.501], [2.963, 7.455, 6.183], [3.599, 6.703, 10.016], [4.731, 3.863, 5.876], [6.173, 0.882, 9.982], [4.211, 5.246, 9.699], [4.02, 1.155, 5.347], [2.41, 5.743, 13.874], [9.914, 8.864, 17.57], [5.86, 8.04, 10.593], [8.201, 5.135, 7.182], [9.337, 1.757, 5.753], [6.716, 5.608, 6.614], [9.085, 1.343, 14.549], [8.079, 3.522, 7.21], [2.84, 0.066, 7.385], [6.01, 0.874, 8.376], [5.617, 5.054, 10.44], [5.057, 2.26, 6.034], [9.622, 5.495, 6.412], [9.231, 2.263, 15.896], [7.246, 0.988, 11.219], [3.342, 8.028, 7.66], [1.396, 0.926, 5.306], [5.08, 5.308, 6.601], [2.389, 8.505, 12.908], [7.227, 8.296, 11.473], [7.493, 1.018, 7.697], [2.092, 2.971, 12.585], [1.857, 5.745, 12.311], [1.676, 6.366, 6.2], [3.18, 4.242, 10.345], [0.964, 8.742, 17.172], [9.86, 3.223, 9.498], [4.261, 6.503, 5.803], [3.694, 9.374, 9.806], [8.949, 3.849, 15.321], [0.707, 5.04, 6.55], [0.559, 6.659, 11.918], [0.707, 1.94, 7.578], [1.72, 2.33, 9.926], [5.08, 1.998, 7.646], [4.03, 2.01, 11.403], [9.071, 4.744, 24.155], [5.674, 7.426, 21.426], [8.806, 7.484, 21.315], [3.819, 2.157, 25.261], [7.319, 2.158, 25.263], [5.836, 5.885, 17.556], [5.568, 6.106, 25.636], [2.022, 9.042, 20.409], [3.546, 7.686, 19.89], [4.786, 8.206, 17.126], [2.031, 10.32, 22.062], [7.282, 6.238, 21.608], [0.315, 8.88, 23.879], [9.072, 3.302, 25.685], [3.819, 8.88, 23.876], [7.287, 0.154, 19.727], [7.273, 4.784, 20.171], [3.823, 6.158, 23.677], [8.861, 2.31, 21.287], [0.336, 2.404, 16.241], [7.313, 8.878, 23.878], [9.064, 9.992, 24.162], [7.317, 6.16, 23.677], [9.064, 0.858, 25.635], [2.142, 5.047, 21.985], [0.232, 6.593, 21.559], [5.567, 9.996, 24.166], [7.323, 3.63, 23.869], [2.068, 3.299, 25.679], [0.247, 1.242, 21.511], [5.698, 2.252, 21.47], [6.725, 7.697, 16.993], [9.14, 5.023, 22.014], [0.319, 6.16, 23.676], [5.572, 4.746, 24.154], [5.568, 0.861, 25.642], [0.316, 7.403, 25.266], [9.082, 10.323, 21.978], [3.817, 7.404, 25.265], [5.556, 10.276, 21.998], [9.063, 8.548, 25.69], [5.475, 4.953, 22.05], [2.064, 3.886, 20.286], [6.102, 2.922, 18.476], [9.249, 3.976, 20.154], [0.317, 2.156, 25.259], [2.067, 6.104, 25.632], [3.821, 3.628, 23.867], [2.067, 0.857, 25.632], [0.315, 0.909, 23.676], [7.351, 7.999, 18.779], [7.332, 0.937, 21.557], [7.314, 7.404, 25.266], [3.893, 5.141, 20.006], [5.433, 3.76, 20.213], [2.067, 9.991, 24.16], [6.15, 1.351, 17.197], [3.802, 6.461, 21.592], [9.014, 4.379, 18.202], [0.423, 2.673, 19.825], [1.994, 2.343, 21.782], [3.547, 0.009, 20.0], [3.825, 0.909, 23.678], [2.067, 8.547, 25.688], [3.745, 1.226, 21.556], [2.068, 7.583, 21.934], [7.314, 0.91, 23.679], [0.319, 3.629, 23.865], [5.564, 8.551, 25.694], [2.071, 4.743, 24.154], [9.068, 6.106, 25.634], [5.57, 3.304, 25.68], [6.572, 1.616, 12.53], [1.894, 1.2, 18.082], [6.056, 2.648, 15.703], [4.87, 3.078, 13.776], [9.99, 6.526, 13.078], [7.298, 0.068, 14.239], [8.164, 5.832, 13.78], [4.168, 0.908, 17.147], [6.732, 9.921, 16.259], [6.561, 4.455, 12.871], [2.494, 7.426, 14.145], [8.822, 1.217, 10.938], [0.367, 5.234, 20.066], [3.687, 9.652, 15.687], [3.574, 6.303, 17.908], [7.239, 4.335, 16.998], [2.058, 9.291, 18.298], [0.389, 3.09, 13.857], [5.461, 9.112, 19.829], [5.098, 0.299, 14.119], [9.14, 9.105, 19.617], [0.506, 0.077, 19.924], [8.204, 1.88, 17.055], [0.348, 5.056, 17.013], [1.46, 7.186, 16.913], [4.469, 0.098, 12.12], [7.779, 6.426, 15.82], [2.131, 4.246, 18.158], [0.43, 7.897, 20.03], [3.659, 2.611, 19.94]]}, "structure_after_r2SCAN": {"cell_angstrom": [10.5, 10.5, 31.0], "elements": "O O Si O O O O O O Si Si O Si Si Si O O O Si O O O Si O O O Si Si O O Si O O O Si O Si O O Si O O O O O Si O Si O Si Si O O Si Si Si O O O O O Si O O O O Si Si O O O O Hf O O Hf Hf O O Hf O O O Hf O O O O O O O O O Hf O O O Hf Hf O O Hf O Hf O O Hf O Hf O Hf O O O Hf O Hf Hf O O O O O Hf Hf O Hf Hf Hf Hf O O O O O O Hf O O O O Hf O O O Pm O Pm O Sm Sm O O O O O O Pm Pm Sm O Sm Pm O Sm O O Pm O Sm O O O O", "tags": "011110111000001011111011111000010110111000100010011000110110111011010101211221211111222112112222112221111222212121111222221121121111112211222222111111111111111111111111111111", "positions_angstrom": [[4.499, 5.243, 8.13], [9.604, 3.539, 12.1], [6.801, 4.594, 11.271], [6.736, 7.633, 12.646], [3.753, 8.323, 12.088], [5.368, 9.921, 7.96], [3.657, 5.17, 14.185], [1.126, 8.298, 11.927], [8.02, 5.662, 11.225], [0.792, 3.009, 8.781], [7.914, 2.068, 6.506], [8.447, 5.785, 8.64], [2.76, 0.124, 5.766], [0.438, 2.083, 5.996], [8.804, 6.479, 10.058], [2.792, 8.955, 5.352], [1.118, 5.261, 14.931], [10.367, 6.469, 10.468], [9.023, 2.875, 10.788], [8.202, 7.978, 10.25], [2.594, 10.132, 13.304], [0.823, 3.657, 5.611], [4.068, 8.102, 10.528], [7.094, 9.907, 11.729], [0.878, 10.115, 15.422], [7.444, 3.312, 10.521], [2.694, 2.951, 11.108], [3.788, 9.513, 8.153], [1.086, 4.467, 8.062], [6.609, 2.054, 5.501], [2.963, 7.455, 6.183], [3.473, 6.75, 9.985], [4.731, 3.863, 5.876], [6.148, 0.95, 9.976], [4.163, 5.323, 9.696], [4.02, 1.155, 5.347], [2.261, 5.907, 13.973], [9.3, 9.801, 17.194], [5.653, 8.239, 10.33], [8.201, 5.135, 7.182], [9.337, 1.757, 5.753], [6.716, 5.608, 6.614], [9.021, 2.044, 14.719], [8.079, 3.522, 7.21], [2.84, 0.066, 7.385], [6.01, 0.874, 8.376], [5.578, 5.177, 10.432], [5.057, 2.26, 6.034], [9.622, 5.495, 6.412], [8.977, 2.966, 16.079], [7.222, 0.964, 11.236], [3.342, 8.028, 7.66], [1.396, 0.926, 5.306], [5.08, 5.308, 6.601], [2.333, 8.611, 12.952], [6.984, 8.346, 11.273], [7.493, 1.018, 7.697], [2.106, 3.048, 12.614], [1.618, 5.8, 12.439], [1.676, 6.366, 6.2], [3.128, 4.318, 10.35], [0.358, 9.53, 16.835], [9.84, 3.211, 9.453], [4.261, 6.503, 5.803], [3.49, 9.449, 9.768], [8.664, 4.499, 15.429], [0.707, 5.04, 6.55], [0.414, 6.819, 11.979], [0.707, 1.94, 7.578], [1.718, 2.354, 9.938], [5.08, 1.998, 7.646], [4.052, 2.136, 11.396], [8.402, 5.812, 23.919], [4.975, 8.494, 21.352], [8.202, 8.55, 21.137], [3.15, 3.225, 25.024], [6.65, 3.226, 25.026], [5.119, 6.547, 17.605], [4.9, 7.174, 25.399], [1.366, 10.058, 20.1], [2.919, 8.685, 19.601], [4.106, 8.812, 16.736], [1.356, 11.334, 21.803], [6.646, 7.332, 21.339], [-0.354, 9.948, 23.643], [8.403, 4.37, 25.448], [3.15, 9.948, 23.64], [6.439, 1.203, 19.407], [6.644, 5.807, 19.968], [3.154, 7.226, 23.441], [8.152, 3.32, 21.034], [0.038, 3.101, 16.537], [6.645, 9.946, 23.641], [8.395, 11.06, 23.926], [6.648, 7.228, 23.441], [8.396, 1.926, 25.399], [1.465, 6.114, 21.802], [-0.416, 7.643, 21.324], [4.898, 11.064, 23.929], [6.655, 4.697, 23.633], [1.399, 4.367, 25.442], [-0.378, 2.229, 21.27], [5.054, 3.307, 21.274], [6.006, 8.292, 17.002], [8.478, 6.092, 21.785], [-0.349, 7.228, 23.439], [4.903, 5.814, 23.918], [4.899, 1.929, 25.405], [-0.353, 8.471, 25.029], [8.403, 11.375, 21.699], [3.149, 8.472, 25.029], [4.893, 11.31, 21.755], [8.394, 9.616, 25.453], [4.83, 6.004, 21.808], [1.408, 4.896, 20.17], [5.576, 3.742, 18.404], [8.612, 4.998, 19.984], [-0.351, 3.224, 25.023], [1.398, 7.172, 25.395], [3.153, 4.696, 23.631], [1.399, 1.925, 25.396], [-0.354, 1.977, 23.44], [6.559, 8.743, 18.845], [6.663, 1.984, 21.328], [6.645, 8.472, 25.03], [3.206, 6.133, 19.85], [4.817, 4.826, 20.006], [1.398, 11.059, 23.924], [5.706, 1.97, 17.452], [3.139, 7.499, 21.383], [8.431, 5.244, 18.028], [-0.218, 3.698, 19.732], [1.391, 3.353, 21.606], [2.942, 0.983, 19.789], [3.156, 1.977, 23.442], [1.398, 9.615, 25.452], [3.138, 2.231, 21.353], [1.42, 8.648, 21.654], [6.646, 1.978, 23.442], [-0.349, 4.697, 23.629], [4.896, 9.618, 25.458], [1.402, 5.811, 23.918], [8.399, 7.174, 25.397], [4.901, 4.372, 25.444], [6.538, 1.638, 12.525], [1.633, 2.323, 18.117], [5.906, 2.896, 15.572], [4.677, 3.247, 13.63], [9.778, 6.812, 13.087], [7.058, 0.926, 14.758], [7.851, 6.156, 13.784], [3.712, 1.74, 17.106], [6.194, 10.556, 16.656], [6.448, 4.479, 12.829], [2.397, 7.554, 14.193], [8.771, 1.257, 10.917], [-0.248, 6.253, 19.848], [3.093, 10.472, 15.688], [2.865, 7.18, 17.797], [6.627, 4.996, 16.816], [1.432, 10.34, 17.862], [0.304, 3.363, 13.89], [4.79, 10.037, 19.77], [4.74, 0.832, 14.204], [8.46, 10.117, 19.242], [-0.054, 1.112, 19.648], [7.845, 2.464, 17.104], [-0.161, 5.771, 16.889], [0.747, 7.909, 16.966], [4.526, 0.163, 12.164], [7.091, 7.11, 15.76], [1.593, 5.099, 18.043], [-0.218, 8.918, 19.744], [3.025, 3.588, 19.741]]}, "notes_on_the_results": {"known_limit": "Where our DFT code holds a lanthanide's 4f shell in the core, it uses pslibrary's PAW files with an added f projector. That projector was set by agreement with VASP, so a repeat in VASP isn't wholly independent. "}, "run_times": ["melt and quench of 2 cells with the learned potential PET-MAD, 64 runs (174 atoms): 3,325 to 5,804 s each on 4 vCPUs (AMD EPYC, Intel Xeon).", "r²SCAN relaxation in our DFT code, 128 runs (174 atoms): 193 to 1,130 s each on 16 vCPUs (AMD EPYC, Intel Xeon).", "HSE06 single point in our DFT code, 4 runs (174 atoms): 570 to 1,102 s each on 16 vCPUs (AMD EPYC, Intel Xeon)."]}